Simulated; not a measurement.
{"film": "amorphous Ga–Zn oxide (Ga:Zn = 5:1)", "defect": "one added H", "method": "Plane-wave PAW DFT in VASP 6.6.1, with the potentials In_d, Ga_d_GW, Zn, O and H, at 450 eV, in a periodic amorphous cell of about 72 metal atoms, made self-consistent at the one k-point (¼, ¼, ¼). Each run begins with a rough one in PBEsol, which in a charged cell gives a BRMIX warning, as it starts from neutral atoms. Every run is a single point at a structure that r²SCAN relaxed in our DFT code, in a cell that a learned potential had quenched. A defect's structure is a minimum from a search about one site. It needn't be the lowest there, nor its charge the stable one. The cell has one defect for about 100 O, and a uniform background cancels any charge. Its O are matched to the perfect film's by the least movement, which also names any vacant site, and a distance from the defect is from the nearest of that site and its H. r²SCAN and LAK are meta-GGAs, and HSE06 is a screened hybrid. A shift is a core electron's binding energy, as XPS sees it, less its element's mean in the perfect cell. An initial-state shift has no hole, and is that of the depth of r²SCAN's 1s level, for the metals too. A shift with the hole comes from the cost in total energy of taking an electron from one atom's O 1s, In 3d, Ga 2p or Zn 2p shell and out of the cell, while the valence electrons relax, without spin, and the atoms and the other core electrons are held. That cost less the 1s level's depth is set against its mean over eight O, or two atoms of that metal, drawn at random from the perfect cell, and the difference is added to the initial-state shift. A defect's cell is aligned with the perfect one on the levels of the half of the atoms that lie furthest from the defect. The atoms described are any hydroxyl's O, the nearest metal to any H on metal and, where electrons are trapped, the nearby metal or pair of metals whose spheres gain most s electrons in r²SCAN. Beside an H, those must also match the metals that hold the electrons in our DFT code. If that leaves no O or no metal, the most changed one is added, which is that within 4 Å whose 1s level the defect moves most, up or down. In, Ga and Zn count as bonded to O within 2.65, 2.35 and 2.5 Å, and to H within 2.45, 2.2 and 2.25, and H to O within 1.3.", "film's_making": "The film is modelled by 8 cubic, periodic and stoichiometric cells of 174 atoms, with no surface and no hydrogen of their own. A learned potential cooled each from a melt, at 10 K/ps from 1,900 to 700 K, at no pressure. r²SCAN relaxed the cells to zero pressure, though a cube keeps a shear stress of about 1 GPa, and aged them: it put a vacancy (neutral, and +2) or a proton at each O, or a hydride beside each metal atom, relaxed, undid that and relaxed again, and kept any form that was over 0.04 eV lower with no O–O or metal–metal bond. A wider search can still find lower ones. A sputtered or ALD film isn't made so, and its structure may differ.", "known_errors": "An initial-state shift can have the wrong sign beside a defect: in our first 450 or so defects, r²SCAN's hole added 0.4 to 1.0 eV at a hydroxyl, and took 0.3 to 1.0 eV from a metal with trapped electrons, 0.2 ± 0.1 from a hydride's metal and 0.1 ± 0.2 from an O beside a vacancy. Beside a charged defect that was alone, with no free carriers, the shifts would be roughly 0.2 eV higher for each positive charge and lower for each negative one, which can be 100% of them, and that isn't added. The few drawn atoms leave the zero of the shifts with a hole unsure by about 0.04 eV, or 8% of a shift of 0.5 eV. In five defects' cells, a cutoff of 600 eV or four k-points moved r²SCAN's shifts by at most 0.01 eV, or 2% of their mean size. Between gases, such shifts were within about 5% of those of PySCF with all electrons, though each metal had only two or three gases. No larger cell was tried, and no second code has repeated a film.", "lab_check": "Against hydroxyls' measured O 1s shifts in eight crystalline hydroxides and oxyhydroxides, r²SCAN's were 14% (0.16 eV) off on average, mostly too small, which passes our bar of 25%. LAK's and HSE06's were 12% off. In amorphous InGaZnO₄, ZnGa₂O₄ and ZnAl₂O₄, seven separations of O 1s from a metal's line, less the same in that metal's own oxide, were 92% (0.23 eV) off in r²SCAN, which misses that bar, though the sources themselves scatter by 0.1 to 0.3 eV. The shifts of metal–metal bonds in GaSe and InSe had the right sign and were 33% too small, but are too few for a test. No shift at a vacancy or a hydride was checked.", "series": "XPS shifts: added H atoms in amorphous Ga–Zn oxide (Ga:Zn = 5:1)", "cell": {"name": "cell 1, site 154", "atoms_with_no_defect": "Ga60 Zn12 O102", "side_Å": 12.77, "film's_density_g/cm³": 5.2}, "charge": "−1", "hydrogen_is": "H on metal", "atoms_within_4_Å_of_the_defect_or_described_below,_by_their_numbers_in_this_cell,_xyz_in_Å": "H 174: 0.00 0.00 0.00; Zn 70: 1.38 -0.77 -0.56; Ga 19: -1.70 -0.23 0.05; O 96: -1.11 -0.20 -2.16; O 117: -1.64 0.42 1.78; O 154: 0.86 -2.46 0.41; O 141: -1.26 2.41 -0.62; O 137: -2.22 -1.98 0.52; O 83: 1.70 2.15 -1.46; O 109: 1.90 -0.35 -2.45; Zn 63: -1.21 2.31 1.74; Ga 3: -1.86 1.51 -2.12; Zn 66: 0.55 3.17 -0.35; O 152: 3.23 0.03 0.21; O 129: -3.18 0.59 -0.83; O 119: 0.60 2.95 1.60; Ga 50: 0.21 -2.88 2.08; Ga 27: 1.22 1.35 -3.15; Ga 44: 3.28 1.80 -0.70; O 74: 0.62 -1.65 3.43; Ga 47: -0.65 -0.82 -3.80; O 105: -0.77 -3.62 -1.51", "about_this_form": ["This form came from a search for H on metal, which usually isn't the lowest at this charge: in r²SCAN a hydroxyl beside a metal–metal bond is often lower.", "The film doesn't go back once this defect is undone, so its changes include a lasting rearrangement."], "atoms": [{"line": "O 1s of atom 96", "is": "the most changed O within 4 Å", "neighbours_(and_how_many_O_each_metal_has)": "Ga at 1.81 Å (4 O), Ga at 1.86 Å (5 O), Ga at 2.29 Å (4 O)", "from_the_defect_Å": 2.44, "in_the_perfect_film": "Ga at 1.85 Å (4 O), Ga at 1.93 Å (4 O), Ga at 1.93 Å (5 O)", "moved_from_there_Å": 0.09, "initial-state_shift_in_r²SCAN_eV": -0.44, "of_which_the_change_from_the_perfect_film_eV": -0.87, "shift_with_the_hole_eV": {"r²SCAN": -0.55, "LAK": -0.55, "HSE06": -0.56}}, {"line": "Zn 2p of atom 70", "is": "the nearest metal to an H on metal", "neighbours": "O at 2.01, 2.01 and 2.15 Å; H at 1.68 Å; nearest metal Ga at 3.06 Å", "from_the_defect_Å": 1.68, "in_the_perfect_film": "O at 2.01, 2.02, 2.12 and 2.15 Å; nearest metal Ga at 3.05 Å", "moved_from_there_Å": 0.34, "initial-state_shift_in_r²SCAN_eV": 0.82, "of_which_the_change_from_the_perfect_film_eV": 0.26, "shift_with_the_hole_eV": {"r²SCAN": 0.58, "LAK": 0.63, "HSE06": 0.62}}], "other_atoms_within_4_Å": {"columns": "the atom (and its neighbours), its distance from the defect in Å, its initial-state shift in r²SCAN, and the change in that from the perfect film, in eV", "rows": ["Ga 19 (4 O and 1 H, was 4 O) 1.72 -0.02 -0.11", "O 117 (Ga2Zn, was GaZn2) 2.45 -1.00 -0.49", "O 154 (Ga2Zn) 2.64 -0.07 0.00", "O 141 (GaZn3) 2.79 -0.53 -0.07", "O 137 (Ga3) 3.02 0.24 -0.23", "O 83 (Ga2Zn) 3.11 -0.24 -0.10", "O 109 (Ga2Zn) 3.12 0.07 0.05", "Zn 63 (5 O, was 4 O) 3.13 -0.45 -0.56", "Ga 3 (5 O) 3.20 -0.28 -0.37", "Zn 66 (4 O) 3.23 -0.56 -0.07", "O 152 (Ga3Zn) 3.23 0.95 0.01", "O 129 (Ga3) 3.33 -0.55 -0.31", "O 119 (GaZn2) 3.41 -0.69 -0.09", "Ga 50 (4 O) 3.56 -0.10 -0.07", "Ga 27 (5 O) 3.63 -0.23 -0.06", "Ga 44 (4 O) 3.81 0.14 -0.01", "O 74 (Ga3) 3.86 -0.49 -0.14", "Ga 47 (4 O) 3.94 -0.27 -0.29", "O 105 (Ga3) 4.00 0.52 -0.05"]}, "initial-state_shifts_in_r²SCAN_of_the_cell's_102_O": {"mean_change_from_the_perfect_film_of_the_12_within_4_Å_eV": -0.19, "greatest_eV": {"here": 0.95, "at_the_same_sites_in_the_perfect_film": 0.94}, "number_over_+0.8_eV": {"here": 2, "at_the_same_sites_in_the_perfect_film": 3}}, "rough_addition_to_the_shifts_beside_the_defect_if_it_were_alone,_with_no_background_or_free_carriers,_as_a_point_charge_in_the_film's_calculated_static_permittivity_eV": -0.24, "mean_seconds_for_one_hole_on_16_vCPUs,_with_the_last_two_starting_from_r²SCAN's_orbitals": {"the start in PBEsol": 305, "r²SCAN": 400, "LAK": 418, "HSE06": 2865}, "run_times": ["r²SCAN ground state, with core levels and field gradients, in VASP, 2 runs (174 to 175 atoms): 490 to 551 s each on 16 vCPUs (Intel Xeon).", "single points with a core hole in r²SCAN, then LAK, then HSE06, in VASP, 2 runs (175 atoms): 3,306 to 4,674 s each on 16 vCPUs (AMD EPYC).", "LAK ground state, with core levels and field gradients, in VASP (175 atoms): 537 s on 16 vCPUs (Intel Xeon).", "HSE06 ground state, with core levels and field gradients, in VASP (175 atoms): 3,393 s on 16 vCPUs (AMD EPYC)."]}